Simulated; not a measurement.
{"formula": "Cs2Ce2HfS6", "space_group": "C2/m", "property": "relaxed structure and formation energy", "method": {"name": "r²SCAN+rVV10", "program": "dft", "known_error": "On compounds with a large volume per atom in our tests, it missed measured formation enthalpies by 0.06 eV per atom and volumes by 1.7% on average. Its competing phases and elements may have used any of our builds. Put on one zero, their energies agreed within 0.13 meV per atom in nine of ten, but about one magnetic run in fifty ended in another state."}, "notes": ["A learned potential took the relaxation's first steps, and DFT finished it. No distortion of lower symmetry was looked for, except any that an order of spins or orbitals brings, so the crystal may be unstable against one.", "The values with spin–orbit coupling rest on a further run, with no atom moved and the spins started along c. All the others leave it out.", "The hull is built from a list of measured and predicted phases of these elements, in the same method. Most of those were relaxed by a learned potential and then loosely by DFT, which in a few left the potential's cell as it was.", "In our tests the cohesive energies of 22 transition metals missed by 0.4 eV per atom on average, and a compound carries its elements' errors in proportion.", "A label such as S1 counts that element's sites, in the structure's order.", "The formation energy is relative to bcc Cs, fcc Ce, hcp Hf and orthorhombic S₈.", "Our list of phases has no other structure of this formula, so none was compared.", "r²SCAN leaves the 4f electron of trivalent Ce at the Fermi level, which can make an insulator a metal. A partly filled 4f shell has several states in r²SCAN, and a calculation can end in one that is up to 0.1 eV per atom above the lowest.", "Beside the open 4f shell of trivalent Ce, Eu or Yb, the gap in r²SCAN+rVV10 usually opens at the 4f levels, and was 4 to 8 times too narrow in our tests on five oxides.", "r²SCAN+rVV10 can choose the wrong magnetic order, or give one to a crystal that really has none.", "The moment on Ce is the spin alone, without the orbital moment, which opposes the spin and is usually larger."], "caution": "Some of these results are doubtful; see the notes after them.", "structure": {"cell": {"a": 7.063, "b": 12.087, "c": 8.477, "beta": 106.6}, "sites": [["Cs", "4g", 0, 0.1717, 0], ["Ce", "4h", 0, 0.3338, 0.5], ["Hf", "2c", 0, 0, 0.5], ["S", "4i", 0.2396, 0, 0.3214], ["S", "8j", 0.2141, 0.1523, 0.6792]], "relaxed_in": "r²SCAN+rVV10", "before_relaxation": {"source": "a calculated one from the Alexandria database", "space_group": "C2/m", "cell": {"a": 7.061, "b": 12.086, "c": 8.56, "beta": 106.15}, "sites": [["Cs", "4g", 0, 0.1697, 0], ["Ce", "4h", 0, 0.3339, 0.5], ["Hf", "2c", 0, 0, 0.5], ["S", "4i", 0.2439, 0, 0.3237], ["S", "8j", 0.2135, 0.1538, 0.6765]]}}, "values": {"formation_energy_eV_per_atom": -2.04, "energy_above_hull_meV_per_atom": 32, "cohesive_energy_eV_per_atom": 5.26, "band_gap_eV": 0.55, "gap_is_direct": false, "least_direct_gap_eV": 0.6, "density_g_per_cm3": 4.39, "volume_Å3_per_atom": 31.52, "magnetic_order": "ferromagnetic", "kind_of_order_is_decided_in_this_method": false, "net_moment_μB_per_formula_unit": 2.0, "formation_energy_with_spin_orbit_eV_per_atom": -2.037, "band_gap_with_spin_orbit_eV": 0.52, "dimensions_of_bonding": 3, "is_polar": false, "nearest_neighbours_Å": {"Hf–S": 2.57, "Ce–S": 2.85, "Cs–S": 3.46}, "neighbours": {"Cs": "6 S (2 at 3.46, 2 at 3.48 and 2 at 3.59 Å)", "Ce": "6 S (4 at 2.85 and 2 at 2.86 Å) [CeS₆ octahedron, angles 78 to 97°]", "Hf": "6 S (2 at 2.57 and 4 at 2.58 Å) [HfS₆ octahedron]", "S1": "1 Hf at 2.57 Å, 2 Ce at 2.85 Å and 2 Cs at 3.46 Å", "S2": "1 Hf at 2.58 Å, 2 Ce at 2.85 and 2.86 Å and 2 Cs at 3.48 and 3.59 Å"}, "lowest_mixture_of_other_formulas": [{"formula": "Cs2HfS3", "space_group": "Cmcm", "share_of_atoms": 0.545, "formation_energy_eV_per_atom": -1.783, "structure_is_by_analogy": true}, {"formula": "Ce2S3", "space_group": "Pnma", "share_of_atoms": 0.455, "formation_energy_eV_per_atom": -2.417, "structure_is_from": "the Materials Project"}], "energy_above_that_mixture_meV_per_atom": 32}, "notes_on_the_results": {"notes": ["A run with spin–orbit coupling can settle in several states, so it was started both afresh and from the saved density of a run without the coupling. The start from the density gives the values with the coupling, since it ended 69 meV per Ce atom below the fresh start, which had a gap of 0.59 eV. These starts can't rule out a still lower state. Each run that read the density was on the DFT code, and its time includes a repeat of the run that saved it.", "Through its 6 S, Ce shares edges with 3 Ce and 3 Hf. Through its 6 S, Hf shares edges with 6 Ce. That count leaves out Cs.", "The magnetic order is undecided, since the lowest states are too close to rank with confidence.", "The magnetic order is in doubt, since the runs that ranked the orders may have filled the orbitals differently.", "Two rougher runs on one structure, from the same starting spins, ended 33 meV per atom apart, probably in different states of the electrons, so the differences between the crystal's magnetic orders are in doubt.", "The band gap is indirect, from Γ to the zone-boundary point k = (0, 1, 0). Both edges of the gap belong to the majority spin. The least direct gap within one spin lies at the zone-boundary point k = (0, 1, 0). Here k is in the reciprocal axes of the conventional cell."]}, "run_times": {"relaxation_and_ground_state": ["The learned potential PET-MAD, first guess at the structure, which DFT may not use (11 atoms): 18 s on 4 vCPUs (Intel Xeon).", "r²SCAN+rVV10 single point (11 atoms, 30 k-points, spin-polarised): 10 min on 4 vCPUs (Intel Xeon).", "r²SCAN+rVV10 single point, 16 runs (spin-polarised): from 35 s (11 atoms, 63 k-points, light settings) to 3.5 min (11 atoms, 108 k-points) on 16 vCPUs, summing to 26 min.", "r²SCAN+rVV10 relaxation, with its SCF unconverged (11 atoms, 63 k-points, spin-polarised): 3.0 min on 16 vCPUs (Intel Xeon).", "r²SCAN+rVV10 relaxation, 4 runs (11 atoms, spin-polarised, 6 steps): from 3.8 min to 11 min (both of those: 63 k-points) on 16 vCPUs, summing to 26 min.", "r²SCAN+rVV10 single point (11 atoms, 63 k-points, light settings): 12 s on 4 vCPUs (Intel Xeon).", "r²SCAN+rVV10 single point, 4 runs (22 atoms, 32 k-points, spin-polarised, light settings): 39 to 46 s each on 16 vCPUs (Intel Xeon), summing to 2.8 min.", "r²SCAN+rVV10 single point with band energies, 3 runs (11 atoms, spin-polarised): from 2.6 min (36 k-points, bands at 12 k-points) to 5.1 min (135 k-points, bands at 137 k-points) on 16 vCPUs (Intel Xeon), summing to 12 min.", "r²SCAN+rVV10+SOC single point with band energies (11 atoms, 36 k-points, bands at 12 k-points): 11 min on 16 vCPUs (Intel Xeon).", "r²SCAN+rVV10+SOC single point with band energies (11 atoms, 36 k-points, bands at 12 k-points): 27 min on 4 vCPUs (Intel Xeon).", "Together these used 24 vCPU-hours."]}}